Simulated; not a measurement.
{"formula": "Sr3Co3N5", "space_group": "P-1", "property": "orbital make-up of the electronic states", "method": {"name": "r²SCAN, with Löwdin's projections of the states", "program": "our DFT code", "known_error": "In our tests on 61 crystals, our DFT code and VASP agreed within 0.05 eV on a centre and 1 point on a share nine times in ten, but another choice of orbitals often changes a share by 10 to 60% of itself, and typically moves a centre by 0.1 eV, or by 0.3 for an early metal's d and 0.7 for a metal's p."}, "notes": ["Our DFT code projects the states on free atoms' orbitals, made orthogonal by Löwdin's method, and our own script averages over energy, so counts and shares are approximate.", "A shell's centre is the mean energy of the middle 80% of its filled states, over all its element's atoms, and its marks are the means around their 10% and 90% points. Its count includes its share of the bonds, so a formally empty shell has one too.", "What a shell has below the lowest energy that is counted, as in the 2s bands of N, O and F, is left out, so its count can be short.", "Energies are from the Fermi level, and states are counted down to −12 eV. A shell may have gaps between its marks, so its centre is a mean and needn't be a level. Weight in a distant band can pull a mark far out, and the centre too.", "Densities of states are of both spins, and are converged to about 5%, except beside narrow peaks and in dips. Those at the Fermi level are averaged over about 0.1 eV, so beside a steep edge they take in its tail.", "The rest of the states lies in shells that aren't named, such as most elements' outer s, or in no orbital, as between the atoms. Most metals' empty p shells aren't projected on, so their neighbours' counts and shares take in part of that weight.", "The empty d shell of Sr is projected on for the shares, and not for the counts.", "The d shell of Sr is wide enough to take in part of the neighbours' states, so its weight at the Fermi level can be too high.", "The remaining notes are on the crystal's structure and ground state.", "r²SCAN can give a metal moments that are too large, or that the real one lacks, and can choose the wrong order.", "r²SCAN puts the magnetic metals Cr, Fe and Co too low in energy beside many of their compounds, so this crystal's energy above the hull may be too high."], "caution": "The crystal's structure or ground state is in some doubt; see the notes after the results.", "structure": {"cell": {"a": 5.66, "b": 7.176, "c": 8.559, "alpha": 108.55, "beta": 103.98, "gamma": 94.59}, "sites": [["Sr", "2i", 0.1697, 0.3638, 0.3728], ["Sr", "2i", 0.1541, 0.1782, 0.7046], ["Sr", "2i", 0.3126, 0.9135, 0.109], ["Co", "2i", 0.1901, 0.4584, 0.0706], ["Co", "2i", 0.41, 0.8207, 0.4732], ["Co", "2i", 0.3954, 0.6152, 0.7933], ["N", "2i", 0.1353, 0.5566, 0.8829], ["N", "2i", 0.3126, 0.2142, 0.0214], ["N", "2i", 0.2589, 0.0312, 0.4116], ["N", "2i", 0.2971, 0.7166, 0.618], ["N", "2i", 0.4303, 0.6163, 0.2775]], "relaxed_in": "r²SCAN", "starting_structure": "a calculated one from the Materials Project"}, "values": {"filled_shells": {"Co 3d": {"electrons_per_atom": 7.3, "centre_eV": -3.62, "lower_mark_eV": -5.9, "upper_mark_eV": -1.1}, "N 2p": {"electrons_per_atom": 4.5, "centre_eV": -3.82, "lower_mark_eV": -6.0, "upper_mark_eV": -1.2}}, "states_at_the_fermi_level_per_eV_per_atom": 0.29, "mean_states_per_eV_per_atom_in_ranges_from_the_fermi_level": {"−1.5 to 0 eV": 0.45, "−0.3 to 0 eV": 0.16, "0 to 0.3 eV": 0.36, "0 to 1.5 eV": 0.55}, "shares_at_the_fermi_level_percent": {"Co 3d": 63, "N 2p": 29, "Sr 4d": 5, "the rest": 3}, "states_at_the_fermi_level_per_eV_per_atom_of_its_element": {"Sr 4d": 0.056, "Co 3d": 0.66, "N 2p": 0.18}}, "ground_state": {"method": "r²SCAN", "program": "our DFT code", "energy_above_hull_meV_per_atom": 82, "magnetic_order": "antiferromagnetic"}, "notes_on_the_results": {"notes": ["Within 1.5 eV of the Fermi level the density of states, per eV and atom and averaged over about 0.1 eV, is highest (0.82) at +0.40 eV. It stays above half of that from +0.23 to +1.28 eV. Within 1.5 eV of the Fermi level it is lowest (0.15) at −0.20 eV.", "The remaining notes are on the crystal's structure and ground state.", "The crystal's relaxation moved far from the starting structure.", "Without a U, r²SCAN may turn an insulating nitride with moments into a metal: in our tests HSE06 opened a gap of over 0.3 eV in 12 of 40 such metals."]}, "run_times": {"this_property": ["Our DFT code, r²SCAN single point with density of states, 2 runs (44 atoms, 120 k-points, 630-point k-mesh for the density of states, spin-polarised): 13 to 18 min each on 16 vCPUs.", "Of these, the runs added for the analysis of the shells (methods run: r²SCAN) used 4.7 vCPU-hours.", "Of these, the runs added for the analysis of the Fermi level (methods run: r²SCAN) used 3.5 vCPU-hours.", "A calculation may also rest on runs that weren't added for it."]}}